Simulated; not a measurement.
{"formula": "SrNb2S4", "space_group": "Pbcm", "property": "electric field gradients and quadrupole couplings", "method": {"name": "r²SCAN", "program": "dft", "known_error": "In our tests on 74 crystals, 83 quadrupole couplings of various elements lay typically 10% from the measured ones, and within 25% four times in five, though small ones can be far off."}, "notes": ["The gradients are for atoms at rest. Vzz is the tensor's principal value of largest size. A coupling is the size of eQVzz/h, for the isotope's tabulated quadrupole moment Q (Stone, IAEA, INDC(NDS)-0833, 2021). A site's number counts its element's sites in the structure's order."], "values": {"sites": {"Sr": {"Vzz_1e21_V_per_m2": -8.0, "asymmetry": 0.45, "isotope": "87Sr", "quadrupole_coupling_size_MHz": 59.0, "highest_NQR_line_MHz": 9.67}, "Nb1": {"Vzz_1e21_V_per_m2": -3.33, "asymmetry": 0.25, "Vzz_axis": "at 46° to its shortest bond (to S)", "isotope": "93Nb", "quadrupole_coupling_size_MHz": 25.8, "highest_NQR_line_MHz": 4.28}, "Nb2": {"Vzz_1e21_V_per_m2": -3.29, "asymmetry": 0.28, "Vzz_axis": "at 42° to its shortest bond (to S)", "isotope": "93Nb", "quadrupole_coupling_size_MHz": 25.5, "highest_NQR_line_MHz": 4.22}, "S1": {"Vzz_1e21_V_per_m2": -2.67, "asymmetry": 0.25, "isotope": "33S", "quadrupole_coupling_size_MHz": 4.49, "highest_NQR_line_MHz": 2.27}, "S2": {"Vzz_1e21_V_per_m2": -2.57, "asymmetry": 0.31, "isotope": "33S", "quadrupole_coupling_size_MHz": 4.31, "highest_NQR_line_MHz": 2.19}, "S3": {"Vzz_1e21_V_per_m2": -0.97, "asymmetry": 0.29, "isotope": "33S", "quadrupole_coupling_size_MHz": 1.63, "highest_NQR_line_MHz": 0.825}}}, "structure": {"cell": {"a": 5.887, "b": 14.852, "c": 6.786}, "sites": [["Sr", "4d", 0.1886, 0.0027, 0.25], ["Nb", "4c", 0.3355, 0.25, 0], ["Nb", "4d", 0.1684, 0.7504, 0.25], ["S", "4d", 0.4924, 0.6459, 0.25], ["S", "4d", 0.5051, 0.8548, 0.25], ["S", "8e", -0.0004, 0.1451, 0.5006]], "relaxed_in": "r²SCAN", "starting_structure": "a guess, made by putting other elements into another crystal's structure, and relaxing or resizing it with learned potentials"}, "ground_state": {"method": "r²SCAN", "program": "dft", "energy_above_hull_meV_per_atom": 0, "magnetic_order": "none"}, "notes_on_the_results": {"notes": ["By Löwdin's projections, Nb1's d orbitals hold 4.18 electrons, and dxy + dx²−y² − (dxz + dyz)/2 − dz² is +0.02, with z along the axis of Vzz; Nb2's d orbitals hold 4.19 electrons, and dxy + dx²−y² − (dxz + dyz)/2 − dz² is +0.02, with z along the axis of Vzz. These counts move charge from anions to cations, so they compare only between sites with like neighbours, and to about 0.03 electron. A positive imbalance makes Vzz more positive, but uneven p orbitals, which aren't counted, often outweigh it.", "The remaining notes are on the crystal's structure and ground state.", "At its size, the gap in r²SCAN is typically 20 to 40% too narrow, by our tests, and can be under half the real one."]}, "run_times": {"this_property": ["r²SCAN single point with electric field gradients (28 atoms, 72 k-points): 13 s on 16 vCPUs (AMD EPYC).", "r²SCAN single point (28 atoms, 72 k-points): 25 s on 16 vCPUs (AMD EPYC).", "Together these used 10 vCPU-minutes."]}}